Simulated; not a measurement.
{"formula": "CaUP2", "space_group": "R-3m", "property": "electric field gradients and quadrupole couplings", "method": {"name": "r²SCAN", "program": "dft", "known_error": "In our tests on 74 crystals, none a known magnet or with a U, 83 quadrupole couplings lay typically 10% from the measured ones, but small ones can be far off, and in four salts with nearly degenerate d orbitals Fe's Mössbauer splittings were mostly 1.6 to 3 times too large."}, "notes": ["The gradients are for atoms at rest. Vzz is the tensor's principal value of largest size. A coupling is the size of eQVzz/h, for the isotope's tabulated quadrupole moment Q (Stone, IAEA, INDC(NDS)-0833, 2021).", "Spin–orbit coupling is left out, which can move the gradients at and beside U. In our tests it moved some heavy elements' by next to nothing, and Bi's in Bi₂Se₃ by over half.", "The gradients are those of the magnetic state, whose order, uneven filling of the orbitals or slight distortion can give a site a gradient or an asymmetry that the structure's symmetry forbids. Where it makes a site's atoms differ, the largest is given. An NQR line leaves out the hyperfine field of that order, which would split it.", "The remaining notes are on the crystal's structure and ground state.", "A partly filled 5f shell has several states in r²SCAN, and a calculation can end in one that is up to 0.1 eV per atom above the lowest, with another gap and another ranking of the magnetic orders. In our tests, r²SCAN's volumes for metals with moments on uranium ran from 4% too small to 7% too large.", "DFT can miss strong correlation in the 5f bands of uranium, so the real states at the Fermi level may be quite different.", "r²SCAN can give a metal moments that are too large, or that the real one lacks, and can choose the wrong order."], "caution": "Some of these results are doubtful; see the notes after them.", "structure": {"cell": {"a": 4.09, "c": 19.961}, "sites": [["Ca", "3a", 0, 0, 0], ["U", "3b", 0, 0, 0.5], ["P", "6c", 0, 0, 0.2434]], "relaxed_in": "r²SCAN", "starting_structure": "a calculated one from the Alexandria database"}, "values": {"sites": {"Ca": {"Vzz_1e21_V_per_m2": -0.71, "asymmetry": 0.1, "Vzz_axis": "along c", "isotope": "43Ca", "quadrupole_coupling_size_MHz": 0.703, "highest_NQR_line_MHz": 0.151}, "U": {"Vzz_1e21_V_per_m2": null}, "P": {"Vzz_1e21_V_per_m2": 0.52, "asymmetry": 0.0}}}, "ground_state": {"method": "r²SCAN", "program": "dft", "energy_above_hull_meV_per_atom": 0, "magnetic_order": "antiferromagnetic", "kind_of_order_is_decided_in_this_method": false}, "notes_on_the_results": {"notes": ["In 10²¹ V/m², Vzz comes out as +12.7 (asymmetry 0.11) at U. That isn't given as a value, since the f shell may be partly filled, and this calculation can't be relied on for which of its orbitals are filled.", "At P, a coarser mesh of k-points may change the gradient by up to a quarter, or by 0.04 × 10²¹ V/m² where it is small.", "The remaining notes are on the crystal's structure and ground state.", "The ground state's moments on uranium are the spins alone, without the orbital moments that spin–orbit coupling brings. The real moments on uranium, and their order, may be quite different, and in many such metals they vanish.", "The magnetic order is undecided, since the lowest states are too close to rank with confidence.", "Against the structure on which the magnetic orders were first compared, the lowest one's relaxation strains the crystal by up to 1.6%."]}, "run_times": {"this_property": ["r²SCAN single point with electric field gradients, 2 runs (8 atoms, spin-polarised): 2.2 min (1,024 k-points) and 3.2 min (2,000 k-points) on 16 vCPUs (Intel Xeon)."]}}